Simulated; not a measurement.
{"formula": "RbPdPS4", "space_group": "I4/mcm", "property": "electric field gradients and quadrupole couplings", "method": {"name": "r²SCAN+rVV10", "program": "dft", "known_error": "In our tests on 74 crystals, 83 quadrupole couplings of various elements lay typically 10% from the measured ones, and within 25% four times in five, though small ones can be far off."}, "notes": ["The gradients are for atoms at rest. Vzz is the tensor's principal value of largest size. A coupling is the size of eQVzz/h, for the isotope's tabulated quadrupole moment Q (Stone, IAEA, INDC(NDS)-0833, 2021).", "The remaining notes are on the crystal's structure and ground state.", "The gap in r²SCAN+rVV10 is typically 20 to 30% too narrow, by our tests."], "caution": "Some of these results are doubtful; see the notes after them.", "structure": {"cell": {"a": 8.073, "c": 12.316}, "sites": [["Rb", "4a", 0, 0, 0.25], ["Pd", "4d", 0, 0.5, 0], ["P", "4b", 0, 0.5, 0.25], ["S", "16l", 0.1363, 0.6363, 0.1413]], "relaxed_in": "r²SCAN+rVV10", "starting_structure": "a calculated one, made by putting other elements into a structure from the Materials Project or the Crystallography Open Database and relaxing it with the learned potential PET-OMat"}, "values": {"sites": {"Rb": {"Vzz_1e21_V_per_m2": 3.37, "asymmetry": 0.0, "Vzz_axis": "along c", "isotope": "87Rb", "quadrupole_coupling_size_MHz": 10.9, "highest_NQR_line_MHz": 5.45}, "Pd": {"Vzz_1e21_V_per_m2": null}, "P": {"Vzz_1e21_V_per_m2": -1.43, "asymmetry": 0.0}, "S": {"Vzz_1e21_V_per_m2": 15.3, "asymmetry": 0.92, "isotope": "33S", "quadrupole_coupling_size_MHz": 25.7, "highest_NQR_line_MHz": 14.6}}}, "ground_state": {"method": "r²SCAN+rVV10", "program": "dft", "energy_above_hull_meV_per_atom": 0, "magnetic_order": "none"}, "notes_on_the_results": {"notes": ["In 10²¹ V/m², Vzz comes out as −12.2 (asymmetry 0.04) at Pd. That isn't given as a value, since it's what is left of large parts that cancel, on which our codes have disagreed.", "Where the asymmetry is near 1, Vzz's sign and axis say little."]}, "run_times": {"this_property": ["r²SCAN+rVV10 single point with electric field gradients (14 atoms, 5×5×5 k-mesh): 22 s on 4 vCPUs (Intel Xeon)."]}}